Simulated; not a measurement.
{"formula": "AgZnSn", "space_group": "C2/m", "property": "optical response and colour of a metal", "method": {"name": "r²SCAN", "program": "dft", "known_error": "In our tests on 21 metals, its reflectance near 633 nm missed the measured one by 4 percentage points in the median, but by 19 to 28 in copper, TiN and AuAl₂, and in an earlier test by 38 in VN."}, "notes": ["The spectrum is that of independent particles, without local fields or spin–orbit coupling. The free electrons' damping isn't calculated, but taken as 0.1 eV. The transitions between bands are smeared by 0.1 eV, and their lifetimes, which would smooth peaks and dips, are left out.", "A reflectance is a flat surface's at normal incidence, and the colour is that of its mirror reflection in daylight. They and ε are means over polarisations. The film is free-standing and has that mean ε, and the sunlight is AM1.5G. The sphere is far smaller than the wavelength, and a value for a range is a mean over photon energy.", "r²SCAN puts the filled d bands of Ag too high, so any transitions from them begin too low, in a true metal by some tenths of an eV.", "The lowest plasmon is taken as the first energy at which ε₁ rises through zero with an ε₂ under 2, or under 5 if that zero is sharp. The strongest peak of energy loss can lie far higher. Over 8 eV ε₁ often grazes zero, so the plasmon can be many eV wide, and another zero could have counted. Its energy hasn't been tested against measurement.", "The remaining notes are on the crystal's structure and ground state.", "r²SCAN puts grey tin, the reference for Sn, about 0.1 eV per atom too far below white tin, the metal (against the real difference in Mehl et al., arXiv:2010.07168). So a metal's formation energy can be about 0.1 eV too high for each Sn atom, as our fit to measured intermetallics also finds, with a wide scatter. That changes its energy above the hull only where elemental Sn is a competing phase."], "structure": {"cell": {"a": 9.062, "b": 4.215, "c": 6.637, "beta": 107.83}, "sites": [["Ag", "4i", 0.1181, 0, 0.4086], ["Zn", "4i", 0.3983, 0, 0.3096], ["Sn", "4i", 0.327, 0, 0.8598]], "relaxed_in": "r²SCAN", "starting_structure": "a calculated one from the Alexandria database"}, "values": {"unscreened_plasma_energy_of_free_electrons_eV": 7.08, "least_unscreened_plasma_energy_over_polarisations_eV": 5.87, "polarisation_of_plasmon_and_onset": "in the direction in which the crystal conducts best", "lowest_plasmon_eV": 11.31, "interband_onset_eV": null, "reflectance_percent": {"450 nm": 73, "550 nm": 73, "633 nm": 74, "650 nm": 74}, "permittivity_at_633_nm": {"ε1": -20, "ε2": 27}, "interband_ε2": {"0.5 eV": 63, "0.75 eV": 54, "1 eV": 48, "1.25 eV": 41, "1.5 eV": 35, "2 eV": 25, "3 eV": 11, "5 eV": 3.0}, "plasmonic_quality_−ε1/ε2_at_633_nm": 0.75, "colour_CIELAB": {"L*": 89, "a*": 0, "b*": 0, "C*": 0}, "sunlight_absorbed_by_an_opaque_piece_percent": 24, "daylight_through_a_10_nm_film_percent": 15, "width_of_hyperbolic_range_eV": 0.0, "absorption_of_a_small_sphere_in_water_um2_per_um3": {"400 to 700 nm": 10, "700 to 1350 nm": 2.7}, "mean_interband_ε2_from_800_to_2500_nm": 47}, "ground_state": {"method": "r²SCAN", "program": "dft", "energy_above_hull_meV_per_atom": 127, "magnetic_order": "none"}, "notes_on_the_results": {"notes": ["The free electrons' plasma energy is 7.08 eV (8.1 at 46° from c, 7.1 along b and 5.9 at 29° from a). The plasmon is given for light polarised in the direction in which the crystal conducts best. With the transitions between bands, the lowest plasmon lies at 11.31 eV, where that polarisation's ε₁ rises through zero and ε₂, with the free electrons' part, is 0.92.", "For light polarised in the direction in which the crystal conducts best, the ε₂ of the transitions between bands is already over 1 at 0.3 eV, the lowest energy that is looked at, so no onset is given. A clear window, in which it stays under 1 just above the plasmon, is looked for only where the plasmon lies under 5 eV.", "At 633 nm, by axis, ε is −26 + 24i at 32° from a, −22 + 36i at 14° from c and −12 + 20i along b. Depending on the polarisation, the reflectance runs from 67 to 79%, a contrast of 12 points.", "The absorption of a small sphere of it in water has no strong, clear peak between 0.5 and 5 eV, but rises to 157 μm² per μm³ by 5 eV. The sphere's plasmon needs ε₁ near −3.5 and a small ε₂."]}, "run_times": {"this_property": ["r²SCAN single point with independent-particle optics (6 atoms, 480 k-points, 240-point k-mesh for the optics, 82 bands, k·p interpolation between the k-points): 3.0 min on 4 vCPUs (Intel Xeon)."]}}